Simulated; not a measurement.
{"formula": "CaAl4S7", "space_group": "Pmn2_1", "property": "electric field gradients and quadrupole couplings", "method": {"name": "r²SCAN", "program": "dft", "known_error": "In our tests on 74 crystals, 83 quadrupole couplings of various elements lay typically 10% from the measured ones, and within 25% four times in five, though small ones can be far off."}, "notes": ["The gradients are for atoms at rest. Vzz is the tensor's principal value of largest size. A coupling is the size of eQVzz/h, for the isotope's tabulated quadrupole moment Q (Stone, IAEA, INDC(NDS)-0833, 2021). A site's number counts its element's sites in the structure's order.", "The remaining notes are on the crystal's structure and ground state.", "The gap in r²SCAN is typically 20 to 30% too narrow, by our tests."], "caution": "Some of these results are doubtful; see the notes after them.", "structure": {"cell": {"a": 15.14, "b": 6.279, "c": 5.874}, "sites": [["Ca", "2a", 0, 0.0213, 0], ["Al", "4b", 0.1206, 0.659, 0.4579], ["Al", "4b", 0.2449, 0.179, 0.4716], ["S", "2a", 0, 0.8483, 0.5537], ["S", "4b", 0.1178, 0.3222, 0.5707], ["S", "4b", 0.1234, 0.6956, 0.0761], ["S", "4b", 0.2466, 0.8288, 0.5811]], "relaxed_in": "r²SCAN", "starting_structure": "a calculated one from the Alexandria database"}, "values": {"sites": {"Ca": {"Vzz_1e21_V_per_m2": -0.43, "asymmetry": 0.63, "isotope": "43Ca", "quadrupole_coupling_size_MHz": 0.42, "highest_NQR_line_MHz": 0.086}, "Al1": {"Vzz_1e21_V_per_m2": -1.54, "asymmetry": 0.72, "Vzz_axis": "at 14° to its shortest bond (to S)", "isotope": "27Al", "quadrupole_coupling_size_MHz": 5.46, "highest_NQR_line_MHz": 1.51}, "Al2": {"Vzz_1e21_V_per_m2": -2.37, "asymmetry": 0.37, "Vzz_axis": "at 18° to its shortest bond (to S)", "isotope": "27Al", "quadrupole_coupling_size_MHz": 8.4, "highest_NQR_line_MHz": 2.46}, "S1": {"Vzz_1e21_V_per_m2": -5.94, "asymmetry": 0.86, "isotope": "33S", "quadrupole_coupling_size_MHz": 9.97, "highest_NQR_line_MHz": 5.56}, "S2": {"Vzz_1e21_V_per_m2": -7.61, "asymmetry": 0.56, "isotope": "33S", "quadrupole_coupling_size_MHz": 12.8, "highest_NQR_line_MHz": 6.71}, "S3": {"Vzz_1e21_V_per_m2": -5.7, "asymmetry": 0.84, "isotope": "33S", "quadrupole_coupling_size_MHz": 9.56, "highest_NQR_line_MHz": 5.31}, "S4": {"Vzz_1e21_V_per_m2": -6.63, "asymmetry": 0.06, "isotope": "33S", "quadrupole_coupling_size_MHz": 11.1, "highest_NQR_line_MHz": 5.57}}}, "ground_state": {"method": "r²SCAN", "program": "dft", "energy_above_hull_meV_per_atom": 67, "magnetic_order": "none"}, "notes_on_the_results": {"notes": ["By Löwdin's projections, Al1's p orbital along the axis of Vzz holds 0.56 electrons, and the two across it 0.52 each on average; Al2's p orbital along the axis of Vzz holds 0.58 electrons, and the two across it 0.51 each on average. These counts move charge from anions to cations, so they compare only between sites with like neighbours, and to about 0.03 electron. In our tests an imbalance of under 0.2 electron followed the gradient poorly.", "Where the asymmetry is near 1, Vzz's sign and axis say little.", "The remaining notes are on the crystal's structure and ground state.", "Another structure of this formula, one built by analogy with a form of BaAl₄S₇, in space group Pmn2_1 too but with its atoms arranged differently, lies 15 meV per atom below the crystal."]}, "run_times": {"this_property": ["r²SCAN single point with electric field gradients (24 atoms, 80 k-points): 22 s on 16 vCPUs (Intel Xeon).", "r²SCAN single point (24 atoms, 80 k-points): 21 s on 16 vCPUs (Intel Xeon).", "Together these used 11 vCPU-minutes."]}}